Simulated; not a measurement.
{"formula": "GeSbTe3", "space_group": "P2_1/m", "property": "one free layer's structure and bands, and the energy to peel it off the crystal", "method": {"name": "r²SCAN+rVV10", "program": "dft", "known_error": "In our tests its exfoliation energies lay within the wide scatter of measurements for three crystals and 35% under the one measurement for a fourth, and of gapless layers only graphene has been compared, whose work function it put 0.3 eV too low."}, "notes": ["The layer's values leave out spin–orbit coupling.", "The shortest contact between the crystal's layers is Te–Te.", "The layer was relaxed with about 14 Å of vacuum between its images, keeping its symmetry, and wasn't tested for distortions or unstable vibrations. Its cell is converged to about 0.3% by its stress, with any steps made between relaxations in fixed cells.", "The space group and the ground state are the bulk crystal's, as are the sizes of the errors in the later notes, though their warnings about the method hold for the layer too."], "caution": "Some of these results are doubtful; see the notes after them.", "structure": {"free_layer": {"layer_group_in_its_standard_setting": "p2_1/m11", "cell": {"a": 4.075, "b": 7.081, "gamma": 90.0}, "columns": ["element", "x", "y", "height_Å"], "atoms": [["Ge", 0.25, 0.9124, -2.153], ["Ge", 0.75, 0.0876, 2.153], ["Sb", 0.75, 0.416, -1.841], ["Sb", 0.25, 0.584, 1.841], ["Te", 0.25, 0.5865, -3.654], ["Te", 0.75, 0.0772, -3.633], ["Te", 0.75, 0.7684, -0.038], ["Te", 0.25, 0.2316, 0.038], ["Te", 0.25, 0.9228, 3.633], ["Te", 0.75, 0.4135, 3.654]], "relaxed_in": "r²SCAN+rVV10"}, "bulk_crystal": {"cell": {"a": 7.078, "b": 4.097, "c": 10.444, "beta": 89.77}, "sites": [["Ge", "2e", 0.0857, 0.25, 0.2051], ["Sb", "2e", 0.4167, 0.25, 0.8247], ["Te", "2e", 0.079, 0.25, 0.6521], ["Te", "2e", 0.4114, 0.25, 0.3493], ["Te", "2e", 0.7683, 0.25, 0.9962]], "relaxed_in": "r²SCAN+rVV10", "starting_structure": "a calculated one from the Alexandria database"}}, "values": {"exfoliation_energy_meV_per_Å2": 22.5, "exfoliation_energy_meV_per_atom": 65, "exfoliation_energy_from_a_better_stacking_meV_per_Å2": 23.1, "layer_band_gap_eV": 0.0, "layer_states_at_fermi_level_per_eV_per_atom": 0.44, "layer_work_function_eV": 5.0, "layer_magnetic_order": "none", "layer_thickness_between_outermost_nuclei_Å": 7.31, "layer_strain_when_freed_percent": {"least": -0.5, "greatest": 0.1}, "layer_spacing_in_the_crystal_Å": 10.44, "shortest_contact_between_layers_Å": 3.93}, "ground_state": {"method": "r²SCAN+rVV10", "program": "dft", "energy_above_hull_meV_per_atom": 41, "magnetic_order": "none"}, "notes_on_the_results": {"notes": ["By an estimate from runs of rigid layers, the crystal would gain 0.6 meV/Å² by sliding its layers to another stacking.", "The remaining notes are on the crystal's structure and ground state.", "The crystal lies 41 meV per atom above another structure of this formula, one built by analogy with a form of SbSiTe₃, in space group R-3."]}, "run_times": {"this_property": ["r²SCAN+rVV10 single point, 11 runs (10 atoms): from 14 s (112 k-points, cell with vacuum) to 86 s (784 k-points) on 16 vCPUs (AMD EPYC), summing to 6.7 min.", "r²SCAN+rVV10 relaxation in a fixed cell, 4 runs (10 atoms, 112 k-points, cell with vacuum, 5 steps): 21 to 41 s each on 16 vCPUs (AMD EPYC), summing to 1.9 min.", "r²SCAN+rVV10 single point with band energies (10 atoms, 112 k-points, bands at 114 k-points, cell with vacuum): 36 s on 16 vCPUs (AMD EPYC).", "Together these used 2.5 vCPU-hours."]}}